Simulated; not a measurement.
{"formula": "Ti2Ni12P7", "space_group": "P-6", "property": "optical response and colour of a metal", "method": {"name": "r²SCAN", "program": "dft", "known_error": "In our tests on 21 metals, its reflectance near 633 nm missed the measured one by 4 percentage points in the median, but by 19 to 28 in copper, TiN and AuAl₂, and in an earlier test by 38 in VN."}, "notes": ["The spectrum is that of independent particles, without local fields or spin–orbit coupling. The free electrons' damping isn't calculated, but taken as 0.1 eV. The transitions between bands are smeared by 0.1 eV, and their lifetimes, which would smooth peaks and dips, are left out.", "A reflectance is a flat surface's at normal incidence, and the colour is that of its mirror reflection in daylight. They and ε are means over polarisations. The film is free-standing and has that mean ε, and the sunlight is AM1.5G. The sphere is far smaller than the wavelength, and a value for a range is a mean over photon energy.", "The lowest plasmon is taken as the first energy at which ε₁ rises through zero with an ε₂ under 2, or under 5 if that zero is sharp. The strongest peak of energy loss can lie far higher. Over 8 eV ε₁ often grazes zero, so the plasmon can be many eV wide, and another zero could have counted. Its energy hasn't been tested against measurement."], "values": {"unscreened_plasma_energy_of_free_electrons_eV": 1.36, "least_unscreened_plasma_energy_over_polarisations_eV": 1.18, "polarisation_of_plasmon_and_onset": "along c", "lowest_plasmon_eV": 20.81, "interband_onset_eV": null, "reflectance_percent": {"450 nm": 48, "550 nm": 47, "633 nm": 50, "650 nm": 50}, "permittivity_at_633_nm": {"ε1": 1.7, "ε2": 17}, "interband_ε2": {"0.5 eV": 84, "0.75 eV": 59, "1 eV": 40, "1.25 eV": 32, "1.5 eV": 24, "2 eV": 17, "3 eV": 14, "5 eV": 7.5}, "colour_CIELAB": {"L*": 74, "a*": 2, "b*": 0, "C*": 2}, "sunlight_absorbed_by_an_opaque_piece_percent": 45, "daylight_through_a_10_nm_film_percent": 28, "width_of_hyperbolic_range_eV": 0.0, "absorption_of_a_small_sphere_in_water_um2_per_um3": {"400 to 700 nm": 15, "700 to 1350 nm": 5.5}, "mean_interband_ε2_from_800_to_2500_nm": 45}, "structure": {"cell": {"a": 8.909, "c": 3.475}, "sites": [["Ti", "1a", 0, 0, 0], ["Ti", "1d", "1/3", "2/3", 0.5], ["Ni", "3j", 0.0992, 0.3952, 0], ["Ni", "3j", 0.3897, 0.2176, 0], ["Ni", "3k", 0.0557, 0.7709, 0.5], ["Ni", "3k", 0.535, 0.1129, 0.5], ["P", "1e", "2/3", "1/3", 0], ["P", "3j", 0.0869, 0.6287, 0], ["P", "3k", 0.2492, 0.0434, 0.5]], "relaxed_in": "r²SCAN", "starting_structure": "a guess, made by putting other elements into another crystal's structure, and relaxing or resizing it with learned potentials"}, "ground_state": {"method": "r²SCAN", "program": "dft", "energy_above_hull_meV_per_atom": 0, "magnetic_order": "none"}, "notes_on_the_results": {"notes": ["The free electrons' plasma energy is 1.36 eV (1.2 across c and 1.7 along c). The plasmon is given for light polarised along c, where the crystal conducts best. That polarisation's ε₁ first rises through zero at 1.58 eV, but with an ε₂ of 16 that is too damped to count as a plasmon. The lowest zero that is sharp, or has little loss, is the plasmon at 20.81 eV.", "For light polarised along c, the ε₂ of the transitions between bands is already over 1 at 0.3 eV, the lowest energy that is looked at, so no onset is given. A clear window, in which it stays under 1 just above the plasmon, is looked for only where the plasmon lies under 5 eV.", "At 633 nm, depending on the polarisation, it reflects 51% across c and 47% along c, a contrast of 5 points by the unrounded values.", "The absorption of a small sphere of it in water has no strong, clear peak between 0.5 and 5 eV, but rises to 54 μm² per μm³ by 5 eV. The sphere's plasmon needs ε₁ near −3.5 and a small ε₂.", "From 0.59 eV to 1.34 eV, ε₁ is negative for one polarisation and positive for another, and that is the widest of several such stretches. But to count as hyperbolic it has to be larger in size than ε₂ in both, and no such range is 0.05 eV wide. Within that stretch it comes nearest at 1.00 eV, where ε is 6.7 + 41i across c and −8.9 + 39i along c."]}, "run_times": {"this_property": ["r²SCAN single point with independent-particle optics (21 atoms, 325 k-points, 287 bands, k·p interpolation between the k-points): 4.8 min on 16 vCPUs (Intel Xeon)."]}}